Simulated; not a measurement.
{"formula": "AgPSe4", "space_group": "C2/c", "property": "spin–orbit splittings at the band edges", "method": {"name": "r²SCAN with spin–orbit coupling", "program": "dft", "known_error": "In our tests on 11 semiconductors with no atom heavier than tellurium, r²SCAN's split-off energies were typically 5% under the measured ones (in Carrier and Wei, arXiv:cond-mat/0403409), while its gaps are usually too narrow, and its spin splittings have had only one test against measurement (Sakano et al., arXiv:1205.3005)."}, "notes": ["The bands, and so the gap, were made self-consistent with spin–orbit coupling, with no atom moved.", "The crystal has an inversion, which with time reversal keeps every level twofold, so no band's spins are split.", "The remaining notes are on the crystal's structure and ground state.", "r²SCAN+rVV10 puts Cu's and Ag's filled d levels too high, so such a compound's gap is typically 0.6 to 1.1 eV too narrow, and can close."], "values": {"r²SCAN_gap_without_the_coupling_eV": 0.55, "r²SCAN_gap_with_the_coupling_eV": 0.55, "valence_top_at": "Γ", "conduction_bottom_at": "Γ", "valence_spin_splitting_meV": 0, "valence_spin_splitting_coefficient_α_eV_Å": 0, "conduction_spin_splitting_meV": 0, "conduction_spin_splitting_coefficient_α_eV_Å": 0}, "structure": {"cell": {"a": 7.365, "b": 17.602, "c": 5.773, "beta": 117.87}, "sites": [["Ag", "4e", 0, 0.1703, 0.25], ["P", "4e", 0, 0.6317, 0.25], ["Se", "8f", 0.1766, 0.2889, 0.1037], ["Se", "8f", 0.2039, 0.4288, 0.6475]], "relaxed_in": "r²SCAN+rVV10", "starting_structure": "a calculated one from the Alexandria database"}, "ground_state": {"method": "r²SCAN+rVV10", "program": "dft", "energy_above_hull_meV_per_atom": 99, "magnetic_order": "none"}, "notes_on_the_results": {"notes": ["Without the coupling, neither edge is a threefold level that lies clear of the other bands, so no split-off energy is given."]}, "run_times": {"this_property": ["r²SCAN single point, 2 runs (12 atoms): 12 s (36 k-points) and 28 s (135 k-points) on 4 vCPUs (AMD EPYC).", "r²SCAN single point with band energies (12 atoms, 72 k-points, bands at 131 k-points): 17 s on 16 vCPUs (AMD EPYC).", "r²SCAN single point with band energies (12 atoms, 72 k-points, bands at 5 k-points): 20 s on 4 vCPUs (AMD EPYC).", "r²SCAN+SOC single point with band energies (12 atoms, 48 k-points, with a search for the band edges over many further k-points): 20 s on 16 vCPUs (AMD EPYC).", "Together these used 14 vCPU-minutes."]}}